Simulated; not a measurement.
{"formula": "ScIn2Se4", "space_group": "R-3m", "property": "optical response and colour of a metal", "method": {"name": "r²SCAN+rVV10", "program": "dft", "known_error": "In our tests on 21 metals, its reflectance near 633 nm missed the measured one by 4 percentage points in the median, but by 19 to 28 in copper, TiN and AuAl₂, and in an earlier test by 38 in VN."}, "notes": ["The spectrum is that of independent particles, without local fields or spin–orbit coupling. The free electrons' damping isn't calculated, but taken as 0.1 eV. The transitions between bands are smeared by 0.1 eV, and their lifetimes, which would smooth peaks and dips, are left out.", "A reflectance is a flat surface's at normal incidence, and the colour is that of its mirror reflection in daylight. They and ε are means over polarisations. The film is free-standing and has that mean ε, and the sunlight is AM1.5G. The sphere is far smaller than the wavelength, and a value for a range is a mean over photon energy. The dip is the lowest clear local minimum from 390 to 750 nm, and its place is only rough.", "Local fields would change ε most for light polarised perpendicular to its layers.", "The lowest plasmon is taken as the first energy at which ε₁ rises through zero with an ε₂ under 2, or under 5 if that zero is sharp. The strongest peak of energy loss can lie far higher. Over 8 eV ε₁ often grazes zero, so the plasmon can be many eV wide, and another zero could have counted. Its energy hasn't been tested against measurement."], "values": {"unscreened_plasma_energy_of_free_electrons_eV": 2.36, "polarisation_of_plasmon_and_onset": "none, as they are those of the mean ε", "lowest_plasmon_eV": 15.48, "interband_onset_eV": null, "reflectance_percent": {"450 nm": 27, "550 nm": 18, "633 nm": 17, "650 nm": 18}, "permittivity_at_633_nm": {"ε1": 4.4, "ε2": 2.4}, "dip_in_reflectance": {"wavelength_nm": 600, "reflectance_percent": 16}, "interband_ε2": {"0.5 eV": 7.7, "0.75 eV": 2.6, "1 eV": 2.2, "1.25 eV": 1.1, "1.5 eV": 1.2, "2 eV": 1.8, "3 eV": 4.3, "5 eV": 8.5}, "colour_CIELAB": {"L*": 50, "a*": 2, "b*": -15, "C*": 15}, "sunlight_absorbed_by_an_opaque_piece_percent": 75, "daylight_through_a_10_nm_film_percent": 84, "width_of_hyperbolic_range_eV": 0.0, "absorption_of_a_small_sphere_in_water_um2_per_um3": {"400 to 700 nm": 3.8, "700 to 1350 nm": 7.3}, "mean_interband_ε2_from_800_to_2500_nm": 2.4}, "structure": {"cell": {"a": 4.036, "c": 40.732}, "sites": [["Sc", "3a", 0, 0, 0], ["In", "6c", 0, 0, 0.2337], ["Se", "6c", 0, 0, 0.1299], ["Se", "6c", 0, 0, 0.2981]], "relaxed_in": "r²SCAN+rVV10", "starting_structure": "a calculated one from the Alexandria database"}, "ground_state": {"method": "r²SCAN+rVV10", "program": "dft", "energy_above_hull_meV_per_atom": 107, "magnetic_order": "none"}, "notes_on_the_results": {"notes": ["The mean ε₁ first rises through zero at 1.02 eV, but with an ε₂ of 2.6 that is too damped to count as a plasmon. With such a loss a zero counts only if its width is under a fifth of its energy, and this one's width is 0.42 eV. The lowest zero that is sharp, or has little loss, is the plasmon at 15.48 eV.", "Up to 8 eV, the mean ε₂ of the transitions between bands has local peaks of 3.0 at 1.8 eV, 9.7 at 3.9 eV and 11 at 5.4 eV. It is already over 1 at 0.3 eV, the lowest energy that is looked at, so no onset is given. But it falls under 1 higher up. Counting only energies below 5 eV, it stays there longest from 2.12 eV, and that stretch ends at 2.63 eV. A clear window, in which it stays under 1 just above the plasmon, is looked for only where the plasmon lies under 5 eV.", "At 633 nm, depending on the polarisation, it reflects 15% across c and 21% along c, a contrast of 6 points.", "Between 0.5 and 5 eV, a small sphere of it in water absorbs with its most prominent peak at 0.88 eV, where its cross-section for each volume is 17 μm² per μm³ and ε is −5.2 + 4.3i for the polarisation that absorbs most. By 5 eV that cross-section has risen further, to 33. The sphere's plasmon needs ε₁ near −3.5 and a small ε₂.", "From 5.52 eV to 6.10 eV, ε₁ is negative for one polarisation and positive for another, and that is the widest of several such stretches. But to count as hyperbolic it has to be larger in size than ε₂ in both, and no such range is 0.05 eV wide. Within that stretch it comes nearest at 5.96 eV, where ε is 1.5 + 7.8i across c and −1.4 + 7.3i along c."]}, "run_times": {"this_property": ["r²SCAN+rVV10 single point with independent-particle optics (7 atoms, 392 k-points, 58 empty bands): 6.5 min on 4 vCPUs (AMD EPYC)."]}}